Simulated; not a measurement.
{"subject": "Diffusion of one Ru adatom on Co(0001) with Sb in a quarter of its top layer", "series": ["Adatoms on Co(0001) with Sb in a quarter of its top layer, in which the adatom changes", "Ru adatoms on Co(0001), with a solute in a quarter of its top layer, in which the solute changes"], "substrate": "The cell has Co₆₀Sb₄ and one adatom, in 10.06 × 10.06 Å at 60°, and is 22.0 Å high. It was cut from the hcp crystal (a = 2.516 Å in RPBE, and r²SCAN+rVV10's c/a of 1.626), with close-packed rows along x, and its lowest 32 atoms are held. The added element's arrangement is a chosen model, p(2×2), and wasn't compared with others, such as mixed, clustered or misfitted ones. In RPBE the slab's moments of over 0.3 μB are all parallel. The clean slab was relaxed in each semilocal method, also from one random shake, which found nothing lower by over 0.02 eV. No other reconstruction was tried, whatever the real face does.", "method": {"RPBE": "Plane-wave PAW in the DFT code, with a cutoff of 420 eV (the middle of a smooth one), 3 × 3 k-points centred on Γ, Gaussian smearing of 0.15 eV extrapolated to zero, and a dipole correction. Spin is collinear, with a free moment. Each site and saddle is converged to 0.03 eV/Å on DFT's own forces, and each saddle's DFT curvature along its path is negative or nearly zero, unless a doubt says otherwise. Forces had an SCF tolerance of 1e-6 eV an atom, which is looser than the default. Each energy had the default, and the program's search for lower electronic states. In a magnetic slab that search keeps the order of the slab's moments.", "r²SCAN+rVV10": "Converged in the same way at its own lattice constant (-2.1%), with a cutoff of 510 eV. Its points began at RPBE's, and it had no search of its own for other sites or paths.", "search": "The learned potential PET-OMat-S v1.0.0, corrected to this case's 22 RPBE points, proposed the structures. From 9 unlike places it found 2 sites and traced 1 path between sites, and 5 exchanges with one surface atom, of which DFT followed the lowest if it came within about 0.6 eV of the hops. Every energy here is DFT's, but which sites a saddle joins, and the stability of each point in other directions, rest on that corrected potential.", "left_out": "The energies have no zero-point or thermal part, and no spin–orbit coupling. The cell is neutral, and the surface has no defects but those named."}, "known_errors": ["No measurement on a strained, capped, alloyed or partly covered metal was compared. Against 87 measured barriers on flat faces, mostly of metals, r²SCAN+rVV10's median error is 26% (0.08 eV), more often too high than too low, which misses our mark of 20%. Between cases that share an adatom or a substrate and differ by over 0.1 eV, it has the right order in 169 of 186 pairs, with a mean error of 47% of the mean difference. The measurements have errors too, and those of different laboratories sometimes differ severalfold. On the 67 that all three have, the median errors are 25% in r²SCAN+rVV10, 26% in PBEsol and 19% in RPBE.", "Against 26 measured adsorption energies of metal atoms, nearly all on metals, r²SCAN+rVV10's median error is 26% (0.53 eV; always guessing the measured median gives 15%), and it binds too strongly in 21. That misses our mark of 10%.", "A harder search from other starts, begun on another potential, was made for 24 random cases of this sort. It changed none of 31 barriers by over 0.03 eV, and 2 more had a value in only one of the searches. Rearranged structures are only met by chance, and it met one over 0.1 eV below the usual search's lowest in 1 of those cases. In one its lowest site was 1.6 eV (20%) higher.", "In 15 random cases on flat metals, two more layers with a finer k-mesh and more vacuum changed barriers by a mean of 0.01 eV (2% of their mean size) and at most 0.03 eV, and adsorption energies by a mean of 0.04 eV (1% or less of their mean size) and at most 0.14 eV. In 1 case the larger cell gave no barrier. In one more the two cells' lowest sites were unlike structures, 2.8 eV apart.", "In 11 random cases on flat metals, a wider cell changed barriers by a mean of 0.01 eV (3% of their mean size) and at most 0.07 eV, and adsorption energies by a mean of 0.04 eV (1% of their mean size) and at most 0.11 eV. In one more the two cells' lowest sites were unlike structures, 1.1 eV apart."], "meanings": "An adsorption energy is from the clean slab and the free atom, and is negative where the atom binds. A barrier for hopping is the highest saddle on the lowest route that was found from the adatom's lowest site to a copy of it, less that site's energy. A structure counts as rearranged, and not as a site, if an atom of the slab has left its place, or if the adatom lies over 2 Å below where it would touch the slab from above (by covalent radii). In an exchange the adatom takes a surface atom's place, and that atom becomes the adatom. Its barrier also counts from the lowest site.", "energies_eV": {"barrier for hopping, in the easiest direction": {"RPBE": 0.378, "r²SCAN+rVV10": 0.565}, "barrier for exchange with a surface atom": {"RPBE": 0.567, "r²SCAN+rVV10": 0.902}, "adsorption energy": {"RPBE": -3.878, "r²SCAN+rVV10": -4.572}, "energy after an exchange, from the adatom's lowest site": {"RPBE": -1.643}, "adsorption energy in the rearranged structure": {"RPBE": -5.521}}, "rates_per_second": {"about": "At 25, 100, 250 and 400 °C, for crossing one copy of that saddle from the site that its barrier counts from, by transition-state theory with no tunnelling or recrossing. Every method takes RPBE's prefactors, which treat the adatom alone, on a held slab, as a quantum harmonic oscillator. The prefactors haven't been checked against measurements, and an error of 0.1 eV in a barrier changes a rate 49-fold at 25 °C and 5.6-fold at 400 °C.", "hopping, in the easiest direction": {"prefactor": "1.5e12, 1.5e12, 1.5e12, 1.5e12 (from vibrations of 2.4, 2.4 and 5.3 THz at the site, and 3.8 and 5.5 THz across the saddle)", "RPBE": "5.9e5, 1.1e7, 3.3e8, 2.2e9", "r²SCAN+rVV10": "4.1e2, 3.4e4, 5.3e6, 8.6e7"}, "exchange with a surface atom": {"prefactor": "1.5e12, 1.5e12, 1.5e12, 1.5e12 (assumed to be that for hopping in the easiest direction, so these rates may be tenfold off or more)", "RPBE": "3.8e2, 3.2e4, 5.0e6, 8.3e7", "r²SCAN+rVV10": "8.2e-4, 9.6e-1, 3.0e3, 2.6e5"}}, "routes_in_RPBE": {"barrier for hopping, in the easiest direction": "Routes of this height span the whole plane. On the corrected potential one of them has 2 moves, of 2.9 and 2.9 Å, and advances by (2.5, 4.3) Å.", "barrier for exchange with a surface atom": "On the corrected potential the Sb atom that is pushed out ends 4.4 Å from where the adatom was."}, "sites_and_saddles_in_RPBE": {"lowest site": {"place": "an fcc hollow (above no atom of the second layer)", "nearest_neighbours_A": "3 Co at 2.42, 3 Sb at 2.99", "height_over_the_clean_slab's_outermost_atom_A": 0.96, "most_displaced_atom_of_the_slab": "Sb, by 0.15 Å", "adatom's_Bader_charge_e": -0.11, "adatom's_Hirshfeld_moment_muB_along_the_top_layer's": 1.91, "change_in_the_work_function_eV": -0.25, "atoms_around_the_adatom_A": "Ru 0.00 0.00 0.00; Co 1.30 0.75 -1.90; Co 0.00 -1.50 -1.90; Co -1.30 0.75 -1.90; Sb 2.49 -1.44 -0.82; Sb -2.49 -1.44 -0.82; Sb 0.00 2.88 -0.82; Co 1.28 -0.74 -3.87; Co 0.00 1.48 -3.87; Co -1.28 -0.74 -3.87"}, "saddle of the hop": {"energy_over_the_lowest_site_eV": 0.378, "place": "0.3 Å from the site atop an atom", "nearest_neighbours_A": "1 Co at 2.25, 1 Sb at 2.62, 1 Co at 2.78, 1 Sb at 2.81", "height_over_the_clean_slab's_outermost_atom_A": 0.91, "most_displaced_atom_of_the_slab": "Sb, by 0.51 Å", "adatom's_Bader_charge_e": -0.16, "adatom's_Hirshfeld_moment_muB_along_the_top_layer's": 1.48, "change_in_the_work_function_eV": -0.12, "adatom's_rough_share_of_the_motion_along_the_path": 0.86, "atoms_around_the_adatom_A": "Ru 0.00 0.00 0.00; Co 0.18 -0.48 -2.19; Sb -1.34 2.19 -0.51; Co 1.11 1.87 -1.73; Sb 1.32 -2.41 -0.57; Co -2.28 -0.12 -1.73; Co 2.54 -0.30 -1.74; Co -1.11 -2.45 -1.77; Co -1.20 0.49 -3.85; Co 1.36 0.50 -3.89"}, "saddle of the exchange": {"energy_over_the_lowest_site_eV": 0.567, "nearest_neighbours_A": "2 Co at 2.32, 1 Sb at 2.56, 2 Co at 2.61", "height_over_the_clean_slab's_outermost_atom_A": 0.25, "most_displaced_atom_of_the_slab": "Sb, by 1.64 Å, with its neighbours 1 Ru at 2.56, 1 Co at 2.56, 1 Co at 2.57 Å", "adatom's_Bader_charge_e": -0.24, "adatom's_Hirshfeld_moment_muB_along_the_top_layer's": 1.33, "change_in_the_work_function_eV": 0.03, "adatom's_rough_share_of_the_motion_along_the_path": 0.57, "atoms_around_the_adatom_A": "Ru 0.00 0.00 0.00; Co 0.42 1.90 -1.26; Co 1.85 -0.59 -1.26; Sb -2.10 -1.24 0.77; Co 0.11 -2.37 -1.08; Co -1.99 1.28 -1.09; Co 0.21 0.11 -2.99; Co 2.84 1.63 -1.15; Co -3.58 -0.61 -1.23; Co -2.32 -2.82 -1.23; Co -2.26 0.12 -3.16; Co -1.02 -2.03 -3.16; Co -0.99 2.31 -3.18; Co 1.51 -2.02 -3.18; Co -0.98 3.77 -1.17; Co 2.77 -2.75 -1.17; Sb 1.54 3.83 0.00; Sb 4.10 -0.59 -0.01"}, "end of the exchange": {"energy_over_the_lowest_site_eV": -1.643, "nearest_neighbours_A": "2 Co at 2.51, 2 Co at 2.52, 3 Co at 2.54, 2 Co at 2.57, 1 Sb at 2.59", "height_over_the_clean_slab's_outermost_atom_A": -0.86, "most_displaced_atom_of_the_slab": "Sb, by 1.94 Å, with its neighbours 2 Co at 2.58, 1 Ru at 2.59 Å", "place": "in the place of the atom that it pushed out", "adatom's_Bader_charge_e": -0.36, "adatom's_Hirshfeld_moment_muB_along_the_top_layer's": 0.56, "change_in_the_work_function_eV": 0.04, "atoms_around_the_adatom_A": "Ru 0.00 0.00 0.00; Co 2.51 -0.01 -0.08; Co 1.25 2.17 -0.08; Co -0.02 -1.47 -2.04; Co -1.29 0.72 -2.04; Co 1.26 -2.20 -0.05; Co -1.28 2.19 -0.05; Co 1.27 0.73 -2.08; Co -1.28 -2.23 -0.02; Co -2.57 0.01 -0.02; Sb -1.31 -0.75 2.10; Co 2.50 -1.46 -2.04; Co -0.02 2.89 -2.04; Co -2.52 -1.46 -2.02; Co -0.02 -0.01 -4.11"}, "other site 1": {"energy_over_the_lowest_site_eV": 0.004, "place": "an hcp hollow (above an atom of the second layer)", "nearest_neighbours_A": "1 Co at 2.43, 2 Co at 2.44, 2 Sb at 2.95, 1 Sb at 2.96", "height_over_the_clean_slab's_outermost_atom_A": 0.94, "most_displaced_atom_of_the_slab": "Sb, by 0.21 Å", "adatom's_Bader_charge_e": -0.14, "adatom's_Hirshfeld_moment_muB_along_the_top_layer's": 1.79, "change_in_the_work_function_eV": -0.21, "atoms_around_the_adatom_A": "Ru 0.00 0.00 0.00; Co -1.32 -0.76 -1.90; Co 1.32 -0.76 -1.90; Co 0.00 1.53 -1.90; Sb -2.47 1.43 -0.76; Sb 0.00 -2.85 -0.76; Sb 2.47 1.43 -0.76; Co 0.00 0.00 -3.86"}}, "clean_surface": {"work_function_eV": {"RPBE": 4.28, "r²SCAN+rVV10": 4.52}, "largest_Hirshfeld_moment_of_an_atom_muB": {"RPBE": 1.8, "r²SCAN+rVV10": 1.83}}, "free_atom": {"moment_muB": {"RPBE": 4.0, "r²SCAN+rVV10": 4.0}}, "run_times": ["r²SCAN+rVV10 relaxation of a bulk metal in the DFT code (2 atoms): 14 s on 8 vCPUs (AMD EPYC).", "r²SCAN+rVV10 relaxation of a clean slab (64 atoms): 361 s on 16 vCPUs (AMD EPYC).", "RPBE relaxation of a bulk metal in the DFT code (2 atoms): 13 s on 8 vCPUs (AMD EPYC).", "RPBE relaxation of a clean slab, 2 runs (64 atoms): 40 to 179 s each on 16 vCPUs (AMD EPYC, Intel Xeon).", "search for sites and paths on the learned potential PET-OMat-S v1.0.0 (65 atoms): 175 s on 8 vCPUs (AMD EPYC).", "RPBE single points that steer the search in the DFT code, 6 runs (65 atoms): 70 to 202 s each on 16 vCPUs (AMD EPYC, AMD EPYC 9755, Intel Xeon).", "search for sites and paths on the learned potential PET-OMat-S v1.0.0, corrected to the DFT points so far, 6 runs (65 atoms): 203 to 365 s each on 8 vCPUs (AMD EPYC, Intel Xeon).", "RPBE points that settle a minimum, and its search for lower states, in the DFT code, 3 runs (65 atoms): 129 to 251 s each on 16 vCPUs (AMD EPYC).", "RPBE points that settle a saddle, and its search for lower states, in the DFT code, 2 runs (65 atoms): 261 to 481 s each on 16 vCPUs (AMD EPYC, Intel Xeon Platinum 8488C).", "RPBE single point of a clean slab, with the search for lower states, in the DFT code (64 atoms): 169 s on 16 vCPUs (AMD EPYC).", "RPBE states of a free atom in the DFT code (1 atoms): 16 s on 8 vCPUs (AMD EPYC).", "RPBE single points for the adatom's vibrations in the DFT code, 2 runs (65 atoms): 305 to 759 s each on 16 vCPUs (Intel Xeon, Intel Xeon 6975P-C).", "r²SCAN+rVV10 single point of a clean slab, with the search for lower states, in the DFT code (64 atoms): 656 s on 16 vCPUs (AMD EPYC).", "r²SCAN+rVV10 states of a free atom in the DFT code (1 atoms): 43 s on 8 vCPUs (AMD EPYC).", "r²SCAN+rVV10 points that settle a minimum, and its search for lower states, in the DFT code, 2 runs (65 atoms): 416 to 952 s each on 16 vCPUs (AMD EPYC, AMD EPYC 9755).", "r²SCAN+rVV10 points that settle a saddle, and its search for lower states, in the DFT code, 2 runs (65 atoms): 966 to 1,515 s each on 16 vCPUs (Intel Xeon)."]}